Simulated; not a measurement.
{"formula": "YAgSi", "space_group": "Pnma", "property": "optical response and colour of a metal", "method": {"name": "r²SCAN", "program": "dft", "known_error": "In our tests on 21 metals, its reflectance near 633 nm missed the measured one by 4 percentage points in the median, but by 19 to 28 in copper, TiN and AuAl₂, and in an earlier test by 38 in VN."}, "notes": ["The spectrum is that of independent particles, without local fields or spin–orbit coupling. The free electrons' damping isn't calculated, but taken as 0.1 eV. The transitions between bands are smeared by 0.1 eV, and their lifetimes, which would smooth peaks and dips, are left out.", "A reflectance is a flat surface's at normal incidence, and the colour is that of its mirror reflection in daylight. They and ε are means over polarisations. The film is free-standing and has that mean ε, and the sunlight is AM1.5G. The sphere is far smaller than the wavelength, and a value for a range is a mean over photon energy. The dip is the lowest clear local minimum from 390 to 750 nm, and its place is only rough.", "r²SCAN puts the filled d bands of Ag too high, so any transitions from them begin too low, in a true metal by some tenths of an eV."], "caution": "Some of these results are doubtful; see the notes after them.", "structure": {"cell": {"a": 7.133, "b": 4.213, "c": 8.01}, "sites": [["Y", "4c", 0.0223, 0.25, 0.1867], ["Ag", "4c", 0.1474, 0.25, 0.5606], ["Si", "4c", 0.2573, 0.25, 0.8803]], "relaxed_in": "r²SCAN", "starting_structure": "a calculated one from the Open Quantum Materials Database"}, "values": {"unscreened_plasma_energy_of_free_electrons_eV": null, "polarisation_of_plasmon_and_onset": "none, as they are those of the mean ε", "lowest_plasmon_eV": null, "interband_onset_eV": null, "reflectance_percent": {"450 nm": 45, "550 nm": 53, "633 nm": 52, "650 nm": 52}, "permittivity_at_633_nm": {"ε1": 7.2, "ε2": 24}, "dip_in_reflectance": {"wavelength_nm": 420, "reflectance_percent": 43}, "interband_ε2": {"0.5 eV": 14, "0.75 eV": 14, "1 eV": 19, "1.25 eV": 23, "1.5 eV": 24, "2 eV": 23, "3 eV": 13, "5 eV": 7.7}, "colour_CIELAB": {"L*": 78, "a*": -3, "b*": 7, "C*": 8}, "sunlight_absorbed_by_an_opaque_piece_percent": 49, "daylight_through_a_10_nm_film_percent": 21, "width_of_hyperbolic_range_eV": 0.0, "absorption_of_a_small_sphere_in_water_um2_per_um3": {"400 to 700 nm": 14, "700 to 1350 nm": 3.4}, "mean_interband_ε2_from_800_to_2500_nm": 19}, "ground_state": {"method": "r²SCAN", "program": "dft", "energy_above_hull_meV_per_atom": 16, "magnetic_order": "none"}, "notes_on_the_results": {"notes": ["In this method it is a semimetal, whose few free carriers depend on how the Fermi level is smeared. Their plasma energy comes out about 1.4 eV (0.9 along a, 1.9 along b and 1.4 along c), which is too rough to count as a value, and the plasmon gets none either.", "Up to 8 eV, the mean ε₂ of the transitions between bands has a local peak of 25 at 1.8 eV. It is already over 1 at 0.3 eV, the lowest energy that is looked at, so no onset is given.", "At 633 nm, by axis, ε is 6.4 + 21i along a, 9.0 + 19i along b and 6.3 + 32i along c. Depending on the polarisation, it reflects 50% along a, 47% along b and 59% along c, a contrast of 11 points by the unrounded values.", "The absorption of a small sphere of it in water has no strong, clear peak between 0.5 and 5 eV, but rises to 63 μm² per μm³ by 5 eV. The sphere's plasmon needs ε₁ near −3.5 and a small ε₂.", "From 2.20 eV to 4.10 eV, ε₁ is negative for one polarisation and positive for another. But to count as hyperbolic it has to be larger in size than ε₂ in both, and no such range is 0.05 eV wide. Within that stretch it comes nearest at 2.67 eV, where ε is 1.5 + 12i along a, 3.1 + 14i along b and −3.1 + 14i along c.", "The remaining notes are on the crystal's structure and ground state.", "The crystal lies 16 meV per atom above another structure of this formula, one from the Materials Project in space group P-62m."]}, "run_times": {"this_property": ["r²SCAN single point with independent-particle optics (12 atoms, 240 k-points, 60-point k-mesh for the optics, 160 bands, k·p interpolation between the k-points): 2.1 min on 4 vCPUs (Intel Xeon)."]}}